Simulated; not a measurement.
{"formula": "BaAuScTe3", "space_group": "C2/m", "property": "Bader charges", "method": {"name": "r²SCAN+rVV10, with Bader's analysis of the density", "program": "our DFT code", "known_error": "In our tests on over 100 crystals, our DFT code's and VASP's mean charges of an element differed by 0.01 e in the median, and by about 0.3 e at most, in perchlorates, where our DFT code's match a calculation with all the electrons."}, "notes": ["Sites are numbered by element in the order of the structure's list, and are given only where an element's atoms differ by 0.05 e or more.", "A Bader charge is not an oxidation state: in a salt it's usually smaller, and in an alloy it also counts how the atoms share the space.", "Our own script averages the atoms' charges, and gives any maximum of the density on a bond between two like atoms of a non-metal or metalloid to those atoms.", "The values leave out spin–orbit coupling.", "The remaining notes are on the crystal's structure and ground state.", "Without spin–orbit coupling, a narrow gap in r²SCAN+rVV10 of a compound of Sb, Te, Hg or Tl can be too wide as well as too narrow.", "With spin–orbit coupling a gap in r²SCAN+rVV10 is usually too narrow, so it needn't be nearer the real one than the gap without."], "values": {"mean_charges_e": {"Ba": 1.37, "Au": -0.3, "Sc": 1.7, "Te": -0.92}, "charges_of_unlike_sites_e": {"Te1": -0.46, "Te2": -0.85, "Te3": -0.94, "Te4": -1.18}, "mean_basin_volumes_Å3": {"Ba": 27.2, "Au": 27.9, "Sc": 12.2, "Te": 39.1}}, "structure": {"cell": {"a": 19.419, "b": 4.341, "c": 8.9, "beta": 99.77}, "sites": [["Ba", "4i", 0.1303, 0, 0.5801], ["Au", "4i", 0.4542, 0, 0.7917], ["Sc", "4i", 0.1629, 0, 0.0885], ["Te", "2a", 0, 0, 0], ["Te", "2d", 0, 0.5, 0.5], ["Te", "4i", 0.3151, 0, 0.6833], ["Te", "4i", 0.3212, 0, 0.1223]], "relaxed_in": "r²SCAN+rVV10", "starting_structure": "a calculated one from the Open Quantum Materials Database"}, "ground_state": {"method": "r²SCAN+rVV10", "program": "our DFT code", "energy_above_hull_meV_per_atom": 104, "magnetic_order": "none"}, "run_times": {"this_property": ["Our DFT code, r²SCAN+rVV10 single point with Bader charges (12 atoms, 120 k-points): 20 s on 16 vCPUs (Intel Xeon)."]}}